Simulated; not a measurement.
{"formula": "Sc5Si3", "space_group": "I4/mcm", "property": "orbital make-up of the electronic states", "method": {"name": "r²SCAN, with Löwdin's projections of the states", "program": "our DFT code", "known_error": "In our tests on 61 crystals, our DFT code and VASP agreed within 0.05 eV on a centre and 1 point on a share nine times in ten, but another choice of orbitals often changes a share by 10 to 60% of itself, and typically moves a centre by 0.1 eV, or by 0.3 for an early metal's d and 0.7 for a metal's p."}, "notes": ["Our DFT code projects the states on free atoms' orbitals, made orthogonal by Löwdin's method, and our own script averages over energy, so counts and shares are approximate.", "A shell's centre is the mean energy of the middle 80% of its filled states, over all its element's atoms, and its marks are the means around their 10% and 90% points. Its count includes its share of the bonds, so a formally empty shell has one too.", "Energies are from the Fermi level, and states are counted down to −17 eV. A shell may have gaps between its marks, so its centre is a mean and needn't be a level. Weight in a distant band can pull a mark far out, and the centre too.", "Densities of states are of both spins, and are converged to about 5%, except beside narrow peaks and in dips. Those at the Fermi level are averaged over about 0.1 eV, so beside a steep edge they take in its tail.", "The rest of the states lies in shells that aren't named, such as most elements' outer s, or in no orbital, as between the atoms. Most metals' empty p shells aren't projected on, so their neighbours' counts and shares take in part of that weight.", "The d shell of Sc is wide enough to take in part of the neighbours' states, so its weight in the filled states and at the Fermi level can be too high."], "caution": "The crystal's structure or ground state is in some doubt; see the notes after the results.", "values": {"filled_shells": {"Sc 3d": {"electrons_per_atom": 1.9, "centre_eV": -1.7, "lower_mark_eV": -5.2, "upper_mark_eV": -0.2}, "Si 3p": {"electrons_per_atom": 3.4, "centre_eV": -2.55, "lower_mark_eV": -4.5, "upper_mark_eV": -1.4}}, "states_at_the_fermi_level_per_eV_per_atom": 0.74, "mean_states_per_eV_per_atom_in_ranges_from_the_fermi_level": {"−1.5 to 0 eV": 0.49, "−0.3 to 0 eV": 0.79, "0 to 0.3 eV": 0.73, "0 to 1.5 eV": 0.87}, "shares_at_the_fermi_level_percent": {"Sc 3d": 86, "Si 3p": 4, "the rest": 10}, "states_at_the_fermi_level_per_eV_per_atom_of_its_element": {"Sc 3d": 1.01, "Si 3p": 0.083}}, "structure": {"cell": {"a": 10.64, "c": 5.433}, "sites": [["Sc", "4b", 0, 0.5, 0.25], ["Sc", "16k", 0.0821, 0.2152, 0], ["Si", "4a", 0, 0, 0.25], ["Si", "8h", 0.1591, 0.6591, 0]], "relaxed_in": "r²SCAN", "starting_structure": "a calculated one from the Alexandria database"}, "ground_state": {"method": "r²SCAN", "program": "our DFT code", "energy_above_hull_meV_per_atom": 52, "magnetic_order": "ferromagnetic"}, "notes_on_the_results": {"notes": ["Within 1.5 eV of the Fermi level the density of states, per eV and atom and averaged over about 0.1 eV, is highest (0.97) at +0.60 eV. Within 1.5 eV of the Fermi level it is lowest (0.21) at −0.95 eV.", "The remaining notes are on the crystal's structure and ground state.", "The crystal lies 52 meV per atom above another structure of this formula, one from the Materials Project in space group P6_3/mcm.", "DFT often gives a metal weak moments that the real one lacks, so this one's may not be real."]}, "run_times": {"this_property": ["Our DFT code, r²SCAN single point with density of states (16 atoms, 8×8×8 k-mesh, 14×14×14 k-mesh for the density of states, spin-polarised): 1.9 min on 16 vCPUs (AMD EPYC)."]}}